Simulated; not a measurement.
{"formula": "ScMgZn", "space_group": "P-62m", "property": "plasma frequency and Fermi velocity", "method": {"name": "r²SCAN", "program": "The DFT code and BoltzTraP2 26.3.1", "known_error": "In our tests on 28 metals, its plasma frequencies missed the measured ones by 13% in the median and were mostly too high, most of all in the magnets Fe and FeSn, at 1.7 and 2.6 times the measured."}, "notes": ["BoltzTraP2 interpolated the bands from 684 irreducible k-points. The sums over the Fermi surface are at 300 K, without spin–orbit coupling. The plasma frequency is Drude's, unscreened. All electrons are taken to have one mean free path λ, which isn't calculated. Correlations that make electrons heavier are left out."], "values": {"plasma_frequency_eV": 3.32, "rms_fermi_velocity_1e5_m_per_s": 4.03, "resistivity_times_mean_free_path_1e-16_ohm_m2": 19.0, "lowest_plasma_frequency_eV": 2.4, "highest_plasma_frequency_eV": 4.65, "resistivity_times_mean_free_path_along_best_axis_1e-16_ohm_m2": 10.4, "resistivity_times_mean_free_path_along_worst_axis_1e-16_ohm_m2": 32.4}, "structure": {"cell": {"a": 7.521, "c": 3.625}, "sites": [["Sc", "3f", 0.4048, 0, 0], ["Mg", "3g", 0.7401, 0, 0.5], ["Zn", "1a", 0, 0, 0], ["Zn", "2d", "1/3", "2/3", 0.5]], "relaxed_in": "r²SCAN", "starting_structure": "a calculated one from the Alexandria database"}, "ground_state": {"method": "r²SCAN", "program": "dft", "energy_above_hull_meV_per_atom": 26, "magnetic_order": "none"}, "notes_on_the_results": {"notes": ["The plasma frequency is 2.40 eV in the ab plane and 4.65 along c, with a root mean square of 3.32. On their own k-mesh, these sums have 0.51 states per eV and atom at the Fermi level.", "The resistivity times λ is 32.4 × 10⁻¹⁶ Ω m² in the ab plane and 10.4 along c, with a harmonic mean of 19.0.", "The remaining notes are on the crystal's structure and ground state.", "Another structure of this formula, one from Alexandria in space group P6_3/mmc, lies 20 meV per atom below the crystal."]}, "run_times": {"this_property": ["r²SCAN single point with band energies, 2 runs (9 atoms, 297 k-points): 33 s (bands at 49 k-points) and 57 s (bands at 120 k-points) on 4 vCPUs (Intel Xeon).", "r²SCAN single point with band energies, 5 runs (9 atoms, 297 k-points): from 16 s (bands at 247 k-points) to 44 s (bands at 320 k-points) on 16 vCPUs (Intel Xeon), summing to 2.1 min.", "BoltzTraP2, band interpolation and Boltzmann transport, 4 runs (9 atoms, 7 bands): from 6 s (49 irreducible k-points) to 8 s (684 irreducible k-points) on 4 vCPUs (AMD EPYC), summing to 26 s.", "Together these used 42 vCPU-minutes."]}}